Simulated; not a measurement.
{"formula": "TlYIn2O6", "space_group": "R3", "property": "relaxed structure and formation energy", "method": {"name": "r²SCAN", "program": "our DFT code", "known_error": "On oxides and halides in our tests, it missed measured formation enthalpies by 0.07 eV per atom and volumes by 1% on average. Its competing phases and elements may have used any of our builds. Put on one zero, their energies agreed within 0.13 meV per atom in nine of ten, but about one magnetic run in fifty ended in another state."}, "notes": ["A learned potential took the relaxation's first steps, and DFT finished it. No distortion of lower symmetry was looked for, except any that an order of spins or orbitals brings, so the crystal may be unstable against one.", "The values with spin–orbit coupling rest on a further run, with no atom moved. All the others leave it out. In our tests on six compounds, our DFT code and VASP differed by 0.01 eV per atom on average in the coupling's effect on the formation energy.", "The hull is built from a list of measured and predicted phases of these elements, in the same method. Most of those were relaxed by a learned potential and then loosely by DFT, which in a few left the potential's cell as it was.", "In our tests the cohesive energies of 22 transition metals missed by 0.4 eV per atom on average, and a compound carries its elements' errors in proportion.", "Without spin–orbit coupling, which lowers free atoms of Tl, Pb, Bi and Po, the cohesive energy is too high.", "A label such as In1 counts that element's sites, in the structure's order.", "Our list of phases has no other structure of this formula, so none was compared.", "The gap of an oxide of Zn, Cd, In or tetravalent Sn in r²SCAN is often half the real one."], "values": {"formation_energy_eV_per_atom": -2.048, "energy_above_hull_meV_per_atom": 41, "cohesive_energy_eV_per_atom": 4.85, "band_gap_eV": 1.73, "gap_is_direct": false, "least_direct_gap_eV": 1.91, "density_g_per_cm3": 7.59, "volume_Å3_per_atom": 13.54, "magnetic_order": "none", "formation_energy_with_spin_orbit_eV_per_atom": -2.037, "band_gap_with_spin_orbit_eV": 1.71, "least_direct_gap_with_spin_orbit_eV": 1.92, "dimensions_of_bonding": 3, "is_polar": true, "nearest_neighbours_Å": {"In–O": 2.13, "Y–O": 2.21, "Tl–O": 2.22}, "neighbours": {"Tl": "6 O (3 at 2.22 and 3 at 2.40 Å) [TlO₆ octahedron, angles 74 to 109°]", "Y": "6 O (3 at 2.21 and 3 at 2.37 Å) [YO₆ octahedron, angles 75 to 109°]", "In1": "6 O (3 at 2.15 and 3 at 2.23 Å) [InO₆ octahedron, angles 81 to 102°]", "In2": "6 O (3 at 2.13 and 3 at 2.25 Å) [InO₆ octahedron, angles 79 to 102°]", "O1": "2 In at 2.13 and 2.23 Å, 1 Y at 2.21 Å and 1 Tl at 2.40 Å", "O2": "2 In at 2.15 and 2.25 Å, 1 Tl at 2.22 Å and 1 Y at 2.37 Å"}, "shortest_distances_of_other_pairs_Å": {"Tl–In": 3.2, "Y–In": 3.22}, "lowest_mixture_of_other_formulas": [{"formula": "In2O3", "space_group": "Ia-3", "share_of_atoms": 0.5, "formation_energy_eV_per_atom": -1.851, "structure_is_from": "the Materials Project"}, {"formula": "Tl2O3", "space_group": "Ia-3", "share_of_atoms": 0.25, "formation_energy_eV_per_atom": -0.783, "structure_is_from": "the Materials Project"}, {"formula": "Y2O3", "space_group": "Ia-3", "share_of_atoms": 0.25, "formation_energy_eV_per_atom": -3.871, "structure_is_from": "the Materials Project"}], "energy_above_that_mixture_meV_per_atom": 41}, "structure": {"cell": {"a": 5.641, "c": 14.733}, "sites": [["Tl", "3a", 0, 0, 0], ["Y", "3a", 0, 0, 0.5009], ["In", "3a", 0, 0, 0.2173], ["In", "3a", 0, 0, 0.7198], ["O", "9b", 0.0484, 0.688, 0.7833], ["O", "9b", 0.0508, 0.3636, 0.2825]], "relaxed_in": "r²SCAN", "before_relaxation": {"source": "a calculated one from the Alexandria database", "space_group": "R3", "cell": {"a": 5.709, "c": 14.968}, "sites": [["Tl", "3a", 0, 0, 0], ["Y", "3a", 0, 0, 0.5004], ["In", "3a", 0, 0, 0.2164], ["In", "3a", 0, 0, 0.7189], ["O", "9b", 0.0464, 0.6857, 0.7818], ["O", "9b", 0.0508, 0.3649, 0.2807]]}}, "notes_on_the_results": {"notes": ["Through its 6 O, Tl shares a face with 1 In, edges with 3 In, and corners with 6 Y and 3 In. Through its 6 O, Y shares a face with 1 In, edges with 3 In, and corners with 6 Tl and 3 In. Through its 6 O, In1 shares a face with 1 Tl, edges with 3 Y, and corners with 3 Tl and 6 In (In–O–In 137°). Through its 6 O, In2 shares a face with 1 Y, edges with 3 Tl, and corners with 3 Y and 6 In (In–O–In 137°).", "The formation energy is relative to hcp Tl, hcp Y (ferromagnetic in r²SCAN, unlike the real metal; the moments lower that metal by about 40 meV per Y atom), tetragonal In and O₂ molecules.", "No moments survive from a start with parallel spins.", "The band gap is indirect, from a point near k = (0, 0.03, 0.75) to Γ. The least direct gap lies at Γ. Here k is in the reciprocal axes of the conventional cell."]}, "run_times": {"relaxation_and_ground_state": ["The learned potential PET-MAD, first guess at the structure, which DFT may not use (10 atoms): 12 s on 4 vCPUs (Intel Xeon).", "Our DFT code, r²SCAN single point, 3 runs (10 atoms): from 4 s (50 k-points) to 15 s (7×7×7 k-mesh) on 4 vCPUs (Intel Xeon), summing to 29 s.", "Our DFT code, r²SCAN relaxation (10 atoms, 4×4×4 k-mesh, 4 steps): 9 s on 4 vCPUs (Intel Xeon).", "Our DFT code, r²SCAN single point with band energies, 2 runs (10 atoms, 4×4×4 k-mesh): 8 s (bands at 28 k-points) and 21 s (bands at 89 k-points) on 4 vCPUs (Intel Xeon).", "Our DFT code, r²SCAN+SOC single point with band energies (10 atoms, 50 k-points, bands at 10 k-points): 11 s on 4 vCPUs (Intel Xeon).", "Together these used 6.0 vCPU-minutes."]}}